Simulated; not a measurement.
{"formula": "Ca3Au4Zn2In2", "space_group": "P-3m1", "property": "orbital make-up of the electronic states", "method": {"name": "r²SCAN, with Löwdin's projections of the states", "program": "our DFT code", "known_error": "In our tests on 61 crystals, our DFT code and VASP agreed within 0.05 eV on a centre and 1 point on a share nine times in ten, but another choice of orbitals often changes a share by 10 to 60% of itself, and typically moves a centre by 0.1 eV, or by 0.3 for an early metal's d and 0.7 for a metal's p."}, "notes": ["Our DFT code projects the states on free atoms' orbitals, made orthogonal by Löwdin's method, and our own script averages over energy, so counts and shares are approximate.", "A shell's centre is the mean energy of the middle 80% of its filled states, over all its element's atoms, and its marks are the means around their 10% and 90% points. Its count includes its share of the bonds, so a formally empty shell has one too.", "In our tests against measurement (in arXiv:1505.05245 and arXiv:2007.11150), r²SCAN put the d states of Zn and Cd 1.6 to 3.2 eV too high.", "Energies are from the Fermi level, and states are counted down to −12 eV, or −17 for Zn 3d, In 5s and In 5p. A shell may have gaps between its marks, so its centre is a mean and needn't be a level. Weight in a distant band can pull a mark far out, and the centre too.", "Densities of states are of both spins, and are converged to about 5%, except beside narrow peaks and in dips. Those at the Fermi level are averaged over about 0.1 eV, so beside a steep edge they take in its tail.", "The empty d shell of Ca is projected on for the shares, and not for the counts.", "The d shell of Ca is wide enough to take in part of the neighbours' states, so its weight at the Fermi level can be too high.", "These states are calculated without spin–orbit coupling, which would split Au 5d and In 5p."], "caution": "Some of these results are doubtful; see the notes after them.", "values": {"filled_shells": {"Au 5d": {"electrons_per_atom": 9.8, "centre_eV": -4.81, "lower_mark_eV": -5.7, "upper_mark_eV": -4.1}, "Zn 3d": {"electrons_per_atom": 10.0, "centre_eV": -7.45, "lower_mark_eV": -7.6, "upper_mark_eV": -7.1}, "In 5s": {"electrons_per_atom": 1.4, "centre_eV": -5.21, "lower_mark_eV": -8.3, "upper_mark_eV": -1.4}, "In 5p": {"electrons_per_atom": 2.2, "centre_eV": -2.93, "lower_mark_eV": -6.6, "upper_mark_eV": -0.3}}, "states_at_the_fermi_level_per_eV_per_atom": 0.41, "mean_states_per_eV_per_atom_in_ranges_from_the_fermi_level": {"−1.5 to 0 eV": 0.35, "−0.3 to 0 eV": 0.43, "0 to 0.3 eV": 0.45, "0 to 1.5 eV": 0.43}, "shares_at_the_fermi_level_percent": {"Ca 3d": 28, "In 5p": 21, "Au 5d": 4, "In 5s": 3, "the rest": 43}, "states_at_the_fermi_level_per_eV_per_atom_of_its_element": {"Ca 3d": 0.42, "Au 5d": 0.051, "Zn 3d": 0.004, "In 5s": 0.057, "In 5p": 0.48}}, "structure": {"cell": {"a": 4.597, "c": 13.793}, "sites": [["Ca", "1a", 0, 0, 0], ["Ca", "2c", 0, 0, 0.265], ["Au", "2d", "1/3", "2/3", 0.1303], ["Au", "2d", "1/3", "2/3", 0.6344], ["Zn", "2d", "1/3", "2/3", 0.8525], ["In", "2d", "1/3", "2/3", 0.4306]], "relaxed_in": "r²SCAN", "starting_structure": "a calculated one from the Alexandria database"}, "ground_state": {"method": "r²SCAN", "program": "our DFT code", "energy_above_hull_meV_per_atom": 67, "magnetic_order": "none"}, "notes_on_the_results": {"notes": ["Within 1.5 eV of the Fermi level the density of states, per eV and atom and averaged over about 0.1 eV, is highest (0.67) at +0.50 eV. It stays above half of that from −0.97 to +0.93 eV. Within 1.5 eV of the Fermi level it is lowest (0.19) at the lower end of that range.", "The rest of the states lies in shells that aren't named, such as most elements' outer s, or in no orbital, as between the atoms. At the Fermi level it is so large that the named shells are a poor description. Most metals' empty p shells aren't projected on, so their neighbours' counts and shares take in part of that weight."]}, "run_times": {"this_property": ["Our DFT code, r²SCAN single point with density of states, 2 runs (11 atoms, 243 k-points, 1,445-point k-mesh for the density of states): 40 to 50 s each on 16 vCPUs (Intel Xeon).", "Of these, the runs added for the analysis of the shells (methods run: r²SCAN) used 13 vCPU-minutes.", "Of these, the runs added for the analysis of the Fermi level (methods run: r²SCAN) used 11 vCPU-minutes.", "A calculation may also rest on runs that weren't added for it."]}}